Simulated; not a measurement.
{"formula": "SrAg2SiSeS3", "space_group": "P1", "property": "quasiparticle band gap", "method": {"name": "G₀W₀ from r²SCAN with the DFT code's correction for the incomplete basis, without phonons or spin–orbit coupling, but for the values that name the coupling", "program": "The DFT code, with the basis correction from", "known_error": "In our tests on 29 compounds of Ag, G₀W₀ from r²SCAN with the basis correction and the self-energy's diagonal alone missed 16 measured band gaps by 0.2 eV on average (by 7% in the median) and by 0.4 at worst, and was too wide in 4 and too narrow in 12. It lay from 0.27 eV below to 0.70 eV above the 13 measured optical gaps, which excitons can lower, and differed from them by 9% in the median. Spin–orbit coupling was included in those tests."}, "notes": ["For the gap with spin–orbit coupling, each band edge is moved as the coupling moves it in r²SCAN.", "Coordinates of k are in the reciprocal axes of the conventional cell."], "structure": {"cell": {"a": 6.167, "b": 6.19, "c": 6.189, "alpha": 111.87, "beta": 102.84, "gamma": 112.93}, "sites": [["Ag", "1a", 0, 0, 0], ["Ag", "1a", 0.4114, -0.0004, 0.3831], ["Sr", "1a", 0.2029, 0.5058, 0.6864], ["Si", "1a", 0.688, 0.4887, 0.1705], ["Se", "1a", 0.0402, 0.8768, 0.5289], ["S", "1a", 0.352, 0.493, 0.2], ["S", "1a", 0.6769, 0.1353, 0.1571], ["S", "1a", 0.7204, 0.4972, 0.838]], "relaxed_in": "r²SCAN", "starting_structure": "a calculated one from the Open Quantum Materials Database"}, "values": {"band_gap_eV": 1.87, "gap_type": "indirect", "valence_top_at": "zone-boundary point k = (0.5, −0.5, 0.5)", "conduction_bottom_at": "Γ", "least_direct_gap_eV": 2.51, "least_direct_gap_at": "zone-boundary point k = (0.5, −0.5, 0.5)", "numerical_error_eV": 0.25, "quasiparticle_weight_at_valence_top": 0.78, "quasiparticle_weight_at_conduction_bottom": 0.8, "gap_between_the_same_states_in_r²SCAN_eV": 1.0, "gap_between_the_same_states_with_bare_exchange_eV": 7.4, "band_gap_with_spin_orbit_eV": 1.87, "least_direct_gap_with_spin_orbit_eV": 2.5}, "ground_state": {"method": "r²SCAN", "program": "dft", "energy_above_hull_meV_per_atom": 16, "band_gap_eV": 1.0, "magnetic_order": "none"}, "notes_on_the_results": {"notes": ["On 64 k-points, with the screening and the empty bands cut off at 100 eV, G₀W₀'s gap is an unconverged 1.55 eV between the final edge states. Extrapolating the mesh, from 27 and 64 points, changes that by −0.01 eV. The DFT code's own correction for the incomplete basis, taken from two further runs on that finer mesh, one without it and one with it and with the program's own choice of bands and screening cutoff, changes it by +0.34 eV. The numerical error is about ±0.25 eV, mostly from the basis. The basis's share of that error isn't measured for this crystal, but is taken as 40% of the correction, and at least 0.25 eV.", "The compact d levels of Ag converge very slowly with the basis in GW, so where they form a band edge, the gap rests on the DFT code's correction for that basis, and may be off by a few tenths of an eV.", "Spin–orbit coupling changes r²SCAN's gap by under 0.02 eV.", "As is usual, this G₀W₀ takes only the self-energy's diagonal, and linearises the quasiparticle equation. The weights Z are from the runs without the basis correction.", "The DFT code gives the quasiparticle levels and their correction for the basis, and our own scripts extrapolate them in k-points and interpolate them onto a denser mesh of k-points."]}, "run_times": {"this_property": ["G₀W₀@r²SCAN quasiparticle energies with their ground state (8 atoms, 3×3×3 k-mesh, 457 bands, 100 eV screening cutoff): 71 s on 4 vCPUs (Intel Xeon).", "G₀W₀@r²SCAN quasiparticle energies with their ground state (8 atoms, 4×4×4 k-mesh, 457 bands, 100 eV screening cutoff): 43 s on 16 vCPUs (Intel Xeon).", "r²SCAN single point with band energies (8 atoms, 4×4×4 k-mesh, bands at 41 k-points): 27 s on 4 vCPUs (Intel Xeon).", "G₀W₀@r²SCAN quasiparticle energies without the basis correction, with their ground state (8 atoms, 4×4×4 k-mesh, 457 bands, 100 eV screening cutoff): 2.3 min on 4 vCPUs (Intel Xeon).", "G₀W₀@r²SCAN quasiparticle energies with the basis correction, with their ground state (8 atoms, 4×4×4 k-mesh, 278 bands, 100 eV screening cutoff): 2.3 min on 4 vCPUs (Intel Xeon).", "r²SCAN+SOC single point with band energies (8 atoms, 4×4×4 k-mesh, with a search for the band edges over many further k-points): 42 s on 16 vCPUs (Intel Xeon).", "Together these used 47 vCPU-minutes."]}}